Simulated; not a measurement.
{"formula": "BaLaBiO4", "space_group": "Imma", "property": "orbital make-up of the electronic states", "method": {"name": "r²SCAN, with Löwdin's projections of the states", "program": "our DFT code", "known_error": "In our tests on 61 crystals, our DFT code and VASP agreed within 0.05 eV on a centre and 1 point on a share nine times in ten, but another choice of orbitals often changes a share by 10 to 60% of itself, and typically moves a centre by 0.1 eV, or by 0.3 for an early metal's d and 0.7 for a metal's p."}, "notes": ["Our DFT code projects the states on free atoms' orbitals, made orthogonal by Löwdin's method, and our own script averages over energy, so counts and shares are approximate.", "A shell's centre is the mean energy of the middle 80% of its filled states, over all its element's atoms, and its marks are the means around their 10% and 90% points. Its count includes its share of the bonds, so a formally empty shell has one too.", "What a shell has below the lowest energy that is counted, as in the 2s bands of N, O and F, is left out, so its count can be short.", "Energies are from the valence-band top, and states are counted down to −12 eV, or −17 for Ba 5p and Bi 6s. A shell may have gaps between its marks, so its centre is a mean and needn't be a level. Weight in a distant band can pull a mark far out, and the centre too.", "The shares of the highest filled and the lowest empty state are means over any states that are degenerate with them. Those within 0.3 eV can differ, since a flatter band nearby can outweigh that state.", "The rest of the states lies in shells that aren't named, such as most elements' outer s, or in no orbital, as between the atoms. Most metals' empty p shells aren't projected on, so their neighbours' counts and shares take in part of that weight.", "The empty d shell of Ba is projected on for the shares, and not for the counts.", "The d shells of Ba and La are wide enough to take in part of the neighbours' states, so their weight in the filled states can be too high.", "The f shell of La is empty in the free atom, so its count is mixed in from other states, and its weight in the filled states depends much on the projection.", "These states are calculated without spin–orbit coupling, which would split Ba 5p and Bi 6p.", "The remaining notes are on the crystal's structure and ground state.", "With spin–orbit coupling a gap in r²SCAN is usually too narrow, so it needn't be nearer the real one than the gap without."], "structure": {"cell": {"a": 7.265, "b": 7.474, "c": 10.318}, "sites": [["Ba", "4e", 0, 0.25, 0.6239], ["La", "4a", 0, 0, 0], ["Bi", "4c", 0.25, 0.25, 0.25], ["O", "8h", 0, 0.035, 0.2354], ["O", "8i", 0.2142, 0.25, 0.018]], "relaxed_in": "r²SCAN", "starting_structure": "a calculated one from the Alexandria database"}, "values": {"filled_shells": {"Ba 5p": {"electrons_per_atom": 5.8, "centre_eV": -11.48, "lower_mark_eV": -11.6, "upper_mark_eV": -10.7}, "La 5d": {"electrons_per_atom": 1.2, "centre_eV": -2.74, "lower_mark_eV": -5.1, "upper_mark_eV": -1.2}, "La 4f": {"electrons_per_atom": 0.3, "centre_eV": -1.72, "lower_mark_eV": -3.3, "upper_mark_eV": -0.9}, "Bi 6s": {"electrons_per_atom": 1.8, "centre_eV": -8.43, "lower_mark_eV": -10.0, "upper_mark_eV": -0.5}, "Bi 6p": {"electrons_per_atom": 1.4, "centre_eV": -3.66, "lower_mark_eV": -4.2, "upper_mark_eV": -2.8}, "O 2p": {"electrons_per_atom": 5.0, "centre_eV": -2.18, "lower_mark_eV": -3.8, "upper_mark_eV": -1.1}}, "shares_within_0.3_eV_of_the_valence_band_top_percent": {"O 2p": 72, "Bi 6s": 18, "La 5d": 3, "Ba 5d": 2, "La 4f": 2, "the rest": 2}, "shares_within_0.3_eV_of_the_conduction_band_bottom_percent": {"Bi 6p": 50, "O 2p": 13, "Ba 5d": 4, "La 5d": 3, "La 4f": 2, "the rest": 29}, "shares_of_the_highest_filled_state_percent": {"O 2p": 78, "Bi 6s": 17, "La 4f": 2, "the rest": 2}, "shares_of_the_lowest_empty_state_percent": {"Bi 6p": 47, "O 2p": 13, "Ba 5d": 4, "La 5d": 2, "La 4f": 1, "the rest": 33}}, "ground_state": {"method": "r²SCAN", "program": "our DFT code", "energy_above_hull_meV_per_atom": 111, "magnetic_order": "none"}, "notes_on_the_results": {"notes": ["The highest energy at which Ba 5p holds most of the states is −11.32 eV, and the next band begins 1.50 eV above that.", "The remaining notes are on the crystal's structure and ground state.", "Without spin–orbit coupling, a wide gap in r²SCAN of an oxide of Bi is typically within about 10% of the measured edge of absorption."]}, "run_times": {"this_property": ["Our DFT code, r²SCAN single point with density of states, 2 runs (14 atoms, 5×5×5 k-mesh, 10×10×10 k-mesh for the density of states): 30 to 31 s each on 16 vCPUs (AMD EPYC).", "Of these, the runs added for the analysis of the shells (methods run: r²SCAN) used 8.0 vCPU-minutes.", "Of these, the runs added for the analysis of the band edges (methods run: r²SCAN) used 8.3 vCPU-minutes.", "A calculation may also rest on runs that weren't added for it."]}}